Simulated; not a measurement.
{"formula": "CaAl2Si2O7(OH)2·H2O", "space_group": "Cmcm", "property": "relaxed structure and ground state", "method": {"name": "r²SCAN", "program": "dft", "in_general": "The crystal is relaxed with density functional theory in a plane-wave PAW code, using r²SCAN, a meta-GGA functional, with spin. DFT starts from a learned potential's guess (PET-MAD or PET-OMat) where that lies near the starting structure, and from the starting structure too where the guess goes far. A few collinear magnetic orders are tried wherever a moment survives, and the relaxation keeps the starting symmetry unless such an order lowers it. All this is at 0 K, for perfectly ordered crystals, without zero-point energy, spin–orbit coupling, a Hubbard U or long-range dispersion forces."}, "structure": {"cell": {"a": 5.823, "b": 8.824, "c": 13.136}, "sites": [["Ca", "4c", 0, 0.1656, 0.25], ["Al", "8d", 0.25, 0.25, 0], ["H", "8f", 0, 0.0348, 0.5644], ["H", "8f", 0, 0.1645, 0.6882], ["Si", "8f", 0, 0.4826, 0.6327], ["O", "4c", 0, 0.4502, 0.25], ["O", "4c", 0, 0.8962, 0.25], ["O", "8f", 0, 0.1427, 0.552], ["O", "8f", 0, 0.3602, 0.0652], ["O", "16h", 0.2293, 0.3819, 0.6153]], "relaxed_in": "r²SCAN", "starting_structure": "a measured one from the Crystallography Open Database", "before_relaxation": {"space_group": "Cmcm", "cell": {"a": 5.85, "b": 8.79, "c": 13.122}, "sites": [["Ca", "4c", 0, 0.1667, 0.25], ["Al", "8d", 0.25, 0.25, 0], ["H", "8f", 0, 0.0383, 0.561], ["H", "8f", 0, 0.1623, 0.6886], ["Si", "8f", 0, 0.4807, 0.6328], ["O", "4c", 0, 0.4504, 0.25], ["O", "4c", 0, 0.8899, 0.25], ["O", "8f", 0, 0.1382, 0.5477], ["O", "8f", 0, 0.3629, 0.0648], ["O", "16h", 0.2273, 0.3785, 0.617]]}}, "values": {"volume_Å3_per_atom": 8.88, "density_g_per_cm3": 3.09, "formation_energy_eV_per_atom": -2.564, "cohesive_energy_eV_per_atom": 5.53, "band_gap_eV": 6.08, "least_direct_gap_eV": 6.08, "magnetic_order": "none"}, "measured": ["Measured at 295 K: a = 5.850 Å, b = 8.790 Å and c = 13.122 Å (Kolesov et al., European Journal of Mineralogy, 2007; COD 9010839). The relaxed volume is the same. In the measured cell, the relaxed fractional coordinates put every atom within 0.07 Å of its measured place."], "notes_on_the_results": {"notes": ["Relaxed CaAl₂Si₂O₇(OH)₂·H₂O: space group Cmcm, 38 atoms in the primitive cell, 8.88 Å³ per atom, 3.09 g/cm³", "Neighbours: Ca has 8 O (6 at 2.38 to 2.51 and 2 at 2.97 Å) [4 more O at 3.48 to 3.55 Å]. Al has 6 O (2 at 1.87, 2 at 1.91 and 2 at 1.95 Å) [AlO₆ octahedron, angles 80 to 100°]. H1 has 1 O at 0.97 Å, and faces 2 O at 2.18 Å (O–H···O 131°). H2 has 1 O at 0.97 Å, and faces 1 O at 1.80 Å (O–H···O 140°). Si has 4 O (2 at 1.62 and 2 at 1.65 Å) [SiO₄ tetrahedron, angles 102 to 113°]. O1 has 2 Si at 1.65 Å (138° apart) and 1 Ca at 2.51 Å. O2 has 2 H at 0.97 Å (113° apart) and 1 Ca at 2.38 Å. O3 has 1 H at 0.97 Å and 2 Al at 1.87 Å (Al–O–Al 103°). O4 has 1 Si at 1.65 Å, 2 Al at 1.95 Å and 1 Ca at 2.97 Å. O5 has 1 Si at 1.62 Å, 1 Al at 1.91 Å (Si–O–Al 120°) and 1 Ca at 2.41 Å. The shortest Al–Al distance is 2.91 Å, Al–Si 3.06 Å, Si–Si 3.08 Å, Ca–Si 3.47 Å and Ca–Al 3.67 Å.", "Formation energy: −2.564 eV per atom, from fcc Ca (space group Fm-3m), fcc Al (space group Fm-3m), H₂ molecules, Si (space group Fd-3m) and O₂ molecules.", "Magnetism: no moments survive from a start with parallel spins.", "Band gap (r²SCAN): 6.08 eV, direct, at Γ."]}, "run_times": {"this_calculation": ["The learned potential PET-MAD, first guess at the structure, which DFT may not use (38 atoms): 12 s on 4 vCPUs (Intel Xeon).", "r²SCAN single point (38 atoms, 30 k-points, spin-polarised): 21 s on 4 vCPUs (AMD EPYC).", "r²SCAN single point (38 atoms, 147 k-points): 25 s on 16 vCPUs (AMD EPYC).", "r²SCAN relaxation (38 atoms, 30 k-points, 5 steps): 7 s on 16 vCPUs (AMD EPYC).", "r²SCAN single point with band energies (38 atoms, 32 k-points, bands at 58 k-points): 16 s on 16 vCPUs (Intel Xeon).", "r²SCAN single point with band energies (38 atoms, 32 k-points, bands at 4 k-points): 8 s on 4 vCPUs (AMD EPYC).", "Together these used 16 vCPU-minutes."]}}